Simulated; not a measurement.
{"formula": "LuRh3C", "space_group": "Pm-3m", "property": "Seebeck coefficient against doping and temperature", "of": {"carriers": "electrons"}, "method": {"name": "Boltzmann equation at a constant relaxation time, on HSE06's bands with spin–orbit coupling, as our own script fitted them to its levels and r²SCAN's", "program": "The DFT code and BoltzTraP2 26.3.1", "known_error": "In our tests on five undoped semimetals at 300 K, it had the wrong sign in two, and missed the measured coefficients by 8 to 79 μV/K, while it gave another, Fe₂VAl, a false gap of about 1 eV. In later tests with the DFT code on ScAs and WSi₂, whose bands overlap by over 1 eV, it had the right signs, and missed their small coefficients by up to 7 μV/K. Our only test on a doped crystal whose bands overlap by over 0.1 eV in r²SCAN was Cu₃SbSe₄, which is really a semiconductor, and there it missed measured coefficients by up to 370 μV/K."}, "notes": ["Each mass is that of one parabolic band with as many electrons and the same conductivity or Seebeck coefficient. Those are of the electrons alone, and count the undoped crystal's own among them.", "While one sign of carrier conducts, the coefficient depends on how the relaxation time changes with energy, and not on its length. The second set of values has scattering in proportion to the density of states, which in doped crystals missed measurements by more, nearly always falling short, and sometimes had the wrong sign. Among undoped semimetals it had the measured sign in CoSi, NbP, NbAs, TaAs and ScAs, but on r²SCAN's bands not in Fe₂VAl.", "Doping only moves the Fermi level in the static crystal's bands, which is crude at 10²¹ per cm³. Phonon drag and polarons are left out, and whether the crystal can be so doped or so heated isn't calculated."], "caution": "Some of these results are doubtful; see the notes after them.", "values": {"net_doping_per_cm3": [1e+18, 1e+19, 1e+20, 1e+21], "seebeck_coefficient_microvolt_per_K": {"300 K": [-11, -11, -14, -15], "600 K": [-7, -8, -14, -31], "900 K": [8, 7, -1, -41]}, "seebeck_coefficient_with_scattering_by_density_of_states_microvolt_per_K": {"300 K": [54, 52, 31, 0], "600 K": [84, 84, 79, 10], "900 K": [64, 64, 68, 38]}, "conductivity_over_relaxation_time_1e18_per_ohm_m_s": {"300 K": [42, 42, 44, 62], "600 K": [45, 45, 46, 62], "900 K": [51, 51, 51, 63]}, "undoped_seebeck_coefficient_microvolt_per_K": {"300 K": -11, "600 K": -7, "900 K": 8}, "undoped_seebeck_coefficient_with_scattering_by_density_of_states_microvolt_per_K": {"300 K": 54, "600 K": 84, "900 K": 64}, "undoped_conductivity_over_relaxation_time_1e18_per_ohm_m_s": {"300 K": 42, "600 K": 45, "900 K": 51}, "undoped_carriers_of_each_sign_per_cm3": {"300 K": 3.1e+20, "600 K": 3.3e+20, "900 K": 3.9e+20}, "fermi_level_above_the_conduction_band_bottom_eV": {"300 K": [0.07, 0.07, 0.09, 0.25], "600 K": [0.06, 0.06, 0.08, 0.24], "900 K": [0.05, 0.05, 0.07, 0.23]}, "conductivity_mass_in_electron_masses": {"300 K": [0.88, 0.88, 0.85, 0.76], "600 K": [0.83, 0.83, 0.82, 0.78], "900 K": [0.81, 0.81, 0.81, 0.8]}, "seebeck_mass_in_electron_masses": {"300 K": [1.8, 1.8, 1.7, 1.3], "600 K": [1.6, 1.6, 1.6, 1.4], "900 K": [1.5, 1.5, 1.5, 1.4]}, "highest_power_factor_over_relaxation_time_1e10_W_per_m_K2_s": {"300 K": 1.6, "600 K": 6.0, "900 K": 11}, "doping_at_that_power_factor_per_cm3": {"300 K": 6e+20, "600 K": 1e+21, "900 K": 1e+21}, "seebeck_coefficient_at_that_power_factor_microvolt_per_K": {"300 K": -17, "600 K": -31, "900 K": -41}, "overlap_of_these_bands_eV": 0.49}, "structure": {"cell": {"a": 4.118}, "sites": [["Lu", "1a", 0, 0, 0], ["Rh", "3c", 0, 0.5, 0.5], ["C", "1b", 0.5, 0.5, 0.5]], "relaxed_in": "r²SCAN", "starting_structure": "a calculated one from the Materials Project"}, "ground_state": {"method": "r²SCAN", "program": "dft", "energy_above_hull_meV_per_atom": 27, "magnetic_order": "none"}, "notes_on_the_results": {"notes": ["The bands are r²SCAN's, corrected by a fit to HSE06's own levels at 76 k-points. Near the edges the fit misses a point that is left out of it by about 7 meV, on average.", "The bands have an overlap of 0.49 eV, against an overlap of 0.51 eV in r²SCAN with spin–orbit coupling. A narrow gap or an overlap can change much with the method, and these results with it. HSE06 was made self-consistent on a thin k-mesh, which can widen a narrow gap by about 0.05 eV.", "Within 0.3 eV of their bottom, the conduction bands have minima at Γ (one valley, shared by 2 bands).", "BoltzTraP2 interpolated the bands from 371 k-points that symmetry leaves distinct, and misses further points in and around the overlap by about 1 meV.", "If the real crystal has a gap, even HSE06 may leave it too narrow or closed, since the structure was relaxed without one, which can move the bonds that set it.", "The undoped crystal's own electrons and holes change the coefficient by 10 μV/K or more up to 10²¹ per cm³ at 300 K, up to 10²¹ at 600 K and up to 10²¹ at 900 K, and the second set's often at heavier doping and lower temperature too. Those values, of which some even have their sign reversed, hang on the overlap, and on giving electrons and holes the same relaxation time.", "The undoped values hang on the overlap, and the coefficient above all on the assumption that electrons and holes have the same relaxation time. At 300 and 600 K the two sets disagree even in its sign, so the bands alone don't settle it.", "The highest power factor is sought among the dopings of 10¹⁷ to 10²¹ per cm³ that give the coefficient the carriers' own sign, and leave the Fermi level within 0.5 eV of the overlap. At 600 and 900 K it is still rising at one of those limits. At 300, 600 and 900 K its coefficient is under 100 μV/K in size, so the carriers' own conduction of heat would leave a poor thermoelectric."]}, "run_times": {"this_property": ["r²SCAN+SOC single point with band energies, 5 runs (5 atoms, 686 k-points): from 17 s (bands at 8 k-points) to 33 s (bands at 66 k-points) on 4 vCPUs (Intel Xeon), summing to 1.9 min.", "r²SCAN+SOC single point with band energies, 3 runs (5 atoms, 686 k-points): from 5 s to 6 s (both of those: bands at 116 k-points) on 16 vCPUs (AMD EPYC), summing to 17 s.", "Gaussian-process model of a hybrid's correction to the bands, 4 runs: 2 s each on 4 vCPUs (AMD EPYC), summing to 8 s.", "HSE06+SOC single point with band energies, 3 runs (5 atoms, 54 k-points, light settings): from 25 s (bands at 28 k-points) to 41 s (bands at 20 k-points) on 16 vCPUs (Intel Xeon), summing to 95 s.", "BoltzTraP2, band interpolation and Boltzmann transport (5 atoms, 6 bands, 371 irreducible k-points): 27 s on 4 vCPUs (AMD EPYC).", "BoltzTraP2, band interpolation and search for valleys (5 atoms, 6 bands, 371 irreducible k-points): 23 s on 4 vCPUs (AMD EPYC).", "Together these used 42 vCPU-minutes."]}}